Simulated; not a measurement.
{"formula": "Na2UO4", "space_group": "Pbam", "property": "elastic stiffness", "method": {"name": "r²SCAN, from the stresses under strains of about 1% with the atoms relaxed, at 0 K", "program": "dft", "known_error": "In our tests of r²SCAN on semiconductors and insulators without moments, the bulk modulus was typically 6% from the measured one (167 crystals), and the shear modulus 4%, mostly too high (57)."}, "notes": ["The constants are the independent ones, in Voigt's notation, with x along a and y in the plane of a and b.", "The first three moduli are a polycrystal's, as Hill's means of Reuss's and Voigt's bounds, and they give the sound speeds and the Debye temperature. The hydrostatic bulk modulus is a single crystal's, in the limit of zero pressure. The minimum conductivity is Cahill's estimate of what vibrations alone would carry in the same solid fully disordered, at high temperature, and isn't the crystal's.", "An elastically stable crystal can still have unstable vibrations.", "The values leave out spin–orbit coupling.", "The remaining notes are on the crystal's structure and ground state.", "Where empty 5f levels set the gap, that in r²SCAN can be far narrower than a hybrid functional's, and we haven't tested it against measurement.", "With spin–orbit coupling a gap in r²SCAN is usually too narrow, so it needn't be nearer the real one than the gap without."], "structure": {"cell": {"a": 5.686, "b": 9.694, "c": 3.51}, "sites": [["Na", "4g", 0.0582, 0.3158, 0], ["U", "2b", 0, 0, 0.5], ["O", "4g", 0.211, 0.0543, 0], ["O", "4h", 0.1459, 0.8216, 0.5]], "relaxed_in": "r²SCAN", "starting_structure": "a calculated one from the Materials Project"}, "values": {"bulk_modulus_GPa": 65.2, "shear_modulus_GPa": 36.9, "young_modulus_GPa": 93.2, "poisson_ratio": 0.26, "elastically_stable": true, "elastic_constants_GPa": {"C11": 105, "C12": 34.5, "C13": 29.2, "C22": 68.2, "C23": 46.2, "C33": 275, "C44": 47.6, "C55": 21.5, "C66": 30.0}, "density_g_per_cm3": 5.97, "hydrostatic_bulk_modulus_GPa": 56.2, "bulk_modulus_bounds_GPa": [56.2, 74.2], "shear_modulus_bounds_GPa": [31.5, 42.4], "universal_anisotropy_index": 2.0, "bulk_over_shear_modulus": 1.77, "young_moduli_along_x_y_z_GPa": [87.5, 51.8, 243], "linear_compressibilities_along_x_y_z_per_TPa": [5.56, 11.0, 1.19], "longitudinal_sound_speed_km_per_s": 4.38, "transverse_sound_speed_km_per_s": 2.49, "mean_sound_speed_km_per_s": 2.76, "debye_temperature_K": 343, "minimum_lattice_thermal_conductivity_W_per_m_K": 0.9}, "measured": ["Measured on Na2UO4 (phase not stated): density 5.51 g/cm³."], "ground_state": {"method": "r²SCAN", "program": "dft", "energy_above_hull_meV_per_atom": 0, "magnetic_order": "none"}, "run_times": {"this_property": ["r²SCAN relaxation in a fixed cell for the elastic constants, 5 runs (14 atoms, 120 k-points): from 45 s to 2.5 min (both of those: 6 steps) on 4 vCPUs, summing to 8.1 min.", "r²SCAN relaxation in a fixed cell for the elastic constants, 2 runs (14 atoms, 120 k-points, 5 steps): 14 to 17 s each on 16 vCPUs (AMD EPYC).", "Together these used 40 vCPU-minutes."]}}